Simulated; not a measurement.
{"series": "on α-cristobalite SiO₂(101) with 4.9 single silanols per nm²: first M(NMe₂)₄ binds at O–H and loses NMe₂ as HNMe₂; and in this step H₂S replaces the grafted group's NMe₂ with SH, releasing HNMe₂", "what_changes": "the central atom M", "about": "These values are gathered from the members' own records, and the series may have further members that aren't given here. A pair of members is compared in the methods that have both. The methods disagree on it if two put it in opposite orders, each by more than any stated margin, and it's otherwise too close to tell if one is within that margin. Signs are counted likewise. A percentage is null where the mean size is within the margin. Agreement between methods doesn't show that they're right.", "quantities": [{"quantity": "the barrier from the lowest earlier minimum on the surface to the saddle, in eV", "methods_and_checks": [{"for": ["Sn"], "about": "Plane-wave PAW DFT on slabs in VASP 6.6.1, with no zero-point terms. A learned potential proposed the structures, r²SCAN+rVV10 converged them, and any other method is a single point on those. This sort of step missed our check against measurements. Against 4 measured apparent activation energies, of silanes with silica's OH and of water with Al–CH₃, with zero-point terms added, r²SCAN+rVV10 was off by 0.27 eV on average (31% of their mean size), and too low in 2. On the same structures the error was 0.26 eV (30%) in HSE06-D3(BJ), 0.28 eV (33%) in rev-vdW-DF2, 0.48 eV (56%) in RPBE. Of 5 differences over 0.3 eV between those cases, r²SCAN+rVV10 had the right sign in 3, and was off by 0.45 eV (55%) on average. One reference was measured in supercritical CO₂, and one is our slope through two measured rates. No barrier of a metal precursor, or on a nitride, was checked. As a rough test of energies, one molecule's ligand exchanges in r²SCAN+rVV10 released this share of a whole cycle's measured heat, which includes the film's condensation: 72% for Al₂O₃. These checks, and any counts of repeated searches, are from calculations in our DFT code, another code. On our DFT code's structures for 81 cases, VASP's barriers and energies differed from that code's by a mean 0.016 eV in r²SCAN+rVV10 (1.4% of their mean size), by 0.009 eV or less in HSE06-D3(BJ) and RPBE (under 1%), and by 0.031 eV in rev-vdW-DF2 (3%). In the 38 quickest of 64 cases that were repeated whole, r²SCAN+rVV10's values differed by a median 0.013 eV (1%). But three of those searches ended with another path or site, and had values up to fourfold, or 1.5 eV, apart. RPBE has no dispersion term, so can put a state that dispersion binds, as it does a large adsorbed molecule, far too high. The methods' agreement is therefore also counted without it. A value “on a cluster” is a hybrid's on the slab, corrected to the named method on a cluster that is cut from it, and so isn't independent of that hybrid's."}, {"for": ["Zr"], "about": "Plane-wave PAW DFT on slabs in VASP 6.6.1, with no zero-point terms. A learned potential proposed the structures, r²SCAN+rVV10 converged them, and any other method is a single point on those. This sort of step missed our check against measurements. Against 4 measured apparent activation energies, of silanes with silica's OH and of water with Al–CH₃, with zero-point terms added, r²SCAN+rVV10 was off by 0.27 eV on average (31% of their mean size), and too low in 2. On the same structures the error was 0.26 eV (30%) in HSE06-D3(BJ), 0.28 eV (33%) in rev-vdW-DF2, 0.48 eV (56%) in RPBE. Of 5 differences over 0.3 eV between those cases, r²SCAN+rVV10 had the right sign in 3, and was off by 0.45 eV (55%) on average. One reference was measured in supercritical CO₂, and one is our slope through two measured rates. No barrier of a metal precursor, or on a nitride, was checked. As a rough test of energies, one molecule's ligand exchanges in r²SCAN+rVV10 released this share of a whole cycle's measured heat, which includes the film's condensation: 72% for Al₂O₃. These checks, and any counts of repeated searches, are from calculations in our DFT code, another code. On our DFT code's structures for 81 cases, VASP's barriers and energies differed from that code's by a mean 0.016 eV in r²SCAN+rVV10 (1.4% of their mean size), by 0.009 eV or less in HSE06-D3(BJ) and RPBE (under 1%), and by 0.031 eV in rev-vdW-DF2 (3%). In the 38 quickest of 64 cases that were repeated whole, r²SCAN+rVV10's values differed by a median 0.013 eV (1%). But three of those searches ended with another path or site, and had values up to fourfold, or 1.5 eV, apart. RPBE has no dispersion term, so can put a state that dispersion binds, as it does a large adsorbed molecule, far too high. The methods' agreement is therefore also counted without it."}], "members": [{"member": "Sn", "note": "Its own record lists a doubt. Its barrier is out of a deeper well, in which a bond has already changed.", "r²SCAN+rVV10": 0.24, "CCSD(T) on a cluster": 0.28, "HSE06-D3(BJ)": 0.16, "rev-vdW-DF2": 0.19, "RPBE": 0.3, "ωB97M-V on a cluster": 0.25}, {"member": "Zr", "note": "Its own record lists a doubt. It counts from a metastable form of the surface, which other members may not.", "r²SCAN+rVV10": 0.19, "HSE06-D3(BJ)": 0.28, "rev-vdW-DF2": 0.27, "RPBE": 0.4}], "agreement": {"margin": 0.03, "all methods but CCSD(T) on a cluster and RPBE and ωB97M-V on a cluster": {"on_each_member's_sign": {"agree": 2, "disagree": 0}, "on_each_pair's_order": {"agree": 0, "disagree": 1}}, "all methods": {"on_each_member's_sign": {"agree": 2, "disagree": 0}, "on_each_pair's_order": {"agree": 0, "disagree": 1}}, "HSE06-D3(BJ) against r²SCAN+rVV10": {"on_each_member's_sign": {"agree": 2, "disagree": 0}, "on_each_pair's_order": {"agree": 0, "disagree": 1}, "mean_difference": 0.005, "mean_absolute_difference_as_percent_of_the_mean_size": 39.5, "mean_absolute_difference_in_changes_between_members_as_percent_of_their_mean_size": 340.0}, "rev-vdW-DF2 against r²SCAN+rVV10": {"on_each_member's_sign": {"agree": 2, "disagree": 0}, "on_each_pair's_order": {"agree": 0, "disagree": 1}, "mean_difference": 0.015, "mean_absolute_difference_as_percent_of_the_mean_size": 30.2, "mean_absolute_difference_in_changes_between_members_as_percent_of_their_mean_size": 260.0}, "RPBE against r²SCAN+rVV10": {"on_each_member's_sign": {"agree": 2, "disagree": 0}, "on_each_pair's_order": {"agree": 0, "disagree": 1}, "mean_difference": 0.135, "mean_absolute_difference_as_percent_of_the_mean_size": 62.8, "mean_absolute_difference_in_changes_between_members_as_percent_of_their_mean_size": 300.0}}}, {"quantity": "the largest rise on the whole way from the reactants to the products, any desorption included, in eV", "methods_and_checks": [{"for": ["Sn"], "about": "Plane-wave PAW DFT on slabs in VASP 6.6.1, with no zero-point terms. A learned potential proposed the structures, r²SCAN+rVV10 converged them, and any other method is a single point on those. This sort of step missed our check against measurements. Against 4 measured apparent activation energies, of silanes with silica's OH and of water with Al–CH₃, with zero-point terms added, r²SCAN+rVV10 was off by 0.27 eV on average (31% of their mean size), and too low in 2. On the same structures the error was 0.26 eV (30%) in HSE06-D3(BJ), 0.28 eV (33%) in rev-vdW-DF2, 0.48 eV (56%) in RPBE. Of 5 differences over 0.3 eV between those cases, r²SCAN+rVV10 had the right sign in 3, and was off by 0.45 eV (55%) on average. One reference was measured in supercritical CO₂, and one is our slope through two measured rates. No barrier of a metal precursor, or on a nitride, was checked. As a rough test of energies, one molecule's ligand exchanges in r²SCAN+rVV10 released this share of a whole cycle's measured heat, which includes the film's condensation: 72% for Al₂O₃. These checks, and any counts of repeated searches, are from calculations in our DFT code, another code. On our DFT code's structures for 81 cases, VASP's barriers and energies differed from that code's by a mean 0.016 eV in r²SCAN+rVV10 (1.4% of their mean size), by 0.009 eV or less in HSE06-D3(BJ) and RPBE (under 1%), and by 0.031 eV in rev-vdW-DF2 (3%). In the 38 quickest of 64 cases that were repeated whole, r²SCAN+rVV10's values differed by a median 0.013 eV (1%). But three of those searches ended with another path or site, and had values up to fourfold, or 1.5 eV, apart. RPBE has no dispersion term, so can put a state that dispersion binds, as it does a large adsorbed molecule, far too high. The methods' agreement is therefore also counted without it. A value “on a cluster” is a hybrid's on the slab, corrected to the named method on a cluster that is cut from it, and so isn't independent of that hybrid's."}, {"for": ["Zr"], "about": "Plane-wave PAW DFT on slabs in VASP 6.6.1, with no zero-point terms. A learned potential proposed the structures, r²SCAN+rVV10 converged them, and any other method is a single point on those. This sort of step missed our check against measurements. Against 4 measured apparent activation energies, of silanes with silica's OH and of water with Al–CH₃, with zero-point terms added, r²SCAN+rVV10 was off by 0.27 eV on average (31% of their mean size), and too low in 2. On the same structures the error was 0.26 eV (30%) in HSE06-D3(BJ), 0.28 eV (33%) in rev-vdW-DF2, 0.48 eV (56%) in RPBE. Of 5 differences over 0.3 eV between those cases, r²SCAN+rVV10 had the right sign in 3, and was off by 0.45 eV (55%) on average. One reference was measured in supercritical CO₂, and one is our slope through two measured rates. No barrier of a metal precursor, or on a nitride, was checked. As a rough test of energies, one molecule's ligand exchanges in r²SCAN+rVV10 released this share of a whole cycle's measured heat, which includes the film's condensation: 72% for Al₂O₃. These checks, and any counts of repeated searches, are from calculations in our DFT code, another code. On our DFT code's structures for 81 cases, VASP's barriers and energies differed from that code's by a mean 0.016 eV in r²SCAN+rVV10 (1.4% of their mean size), by 0.009 eV or less in HSE06-D3(BJ) and RPBE (under 1%), and by 0.031 eV in rev-vdW-DF2 (3%). In the 38 quickest of 64 cases that were repeated whole, r²SCAN+rVV10's values differed by a median 0.013 eV (1%). But three of those searches ended with another path or site, and had values up to fourfold, or 1.5 eV, apart. RPBE has no dispersion term, so can put a state that dispersion binds, as it does a large adsorbed molecule, far too high. The methods' agreement is therefore also counted without it."}], "members": [{"member": "Sn", "note": "Its own record lists a doubt. Its barrier is out of a deeper well, in which a bond has already changed.", "r²SCAN+rVV10": 0.24, "CCSD(T) on a cluster": 0.28, "HSE06-D3(BJ)": 0.16, "rev-vdW-DF2": 0.19, "RPBE": 0.35, "ωB97M-V on a cluster": 0.25}, {"member": "Zr", "note": "Its own record lists a doubt. It counts from a metastable form of the surface, which other members may not.", "r²SCAN+rVV10": 1.01, "HSE06-D3(BJ)": 0.92, "rev-vdW-DF2": 0.94, "RPBE": 0.4}], "agreement": {"margin": 0.03, "all methods but CCSD(T) on a cluster and RPBE and ωB97M-V on a cluster": {"on_each_member's_sign": {"agree": 2, "disagree": 0}, "on_each_pair's_order": {"agree": 1, "disagree": 0}}, "all methods": {"on_each_member's_sign": {"agree": 2, "disagree": 0}, "on_each_pair's_order": {"agree": 1, "disagree": 0}}, "HSE06-D3(BJ) against r²SCAN+rVV10": {"on_each_member's_sign": {"agree": 2, "disagree": 0}, "on_each_pair's_order": {"agree": 1, "disagree": 0}, "mean_difference": -0.085, "mean_absolute_difference_as_percent_of_the_mean_size": 13.6, "mean_absolute_difference_in_changes_between_members_as_percent_of_their_mean_size": 1.3}, "rev-vdW-DF2 against r²SCAN+rVV10": {"on_each_member's_sign": {"agree": 2, "disagree": 0}, "on_each_pair's_order": {"agree": 1, "disagree": 0}, "mean_difference": -0.06, "mean_absolute_difference_as_percent_of_the_mean_size": 9.6, "mean_absolute_difference_in_changes_between_members_as_percent_of_their_mean_size": 2.6}, "RPBE against r²SCAN+rVV10": {"on_each_member's_sign": {"agree": 2, "disagree": 0}, "on_each_pair's_order": {"agree": 1, "disagree": 0}, "mean_difference": -0.25, "mean_absolute_difference_as_percent_of_the_mean_size": 57.6, "mean_absolute_difference_in_changes_between_members_as_percent_of_their_mean_size": 93.5}}}, {"quantity": "the saddle's energy from the gas, in eV", "methods_and_checks": [{"for": ["Sn"], "about": "Plane-wave PAW DFT on slabs in VASP 6.6.1, with no zero-point terms. A learned potential proposed the structures, r²SCAN+rVV10 converged them, and any other method is a single point on those. This sort of step missed our check against measurements. Against 4 measured apparent activation energies, of silanes with silica's OH and of water with Al–CH₃, with zero-point terms added, r²SCAN+rVV10 was off by 0.27 eV on average (31% of their mean size), and too low in 2. On the same structures the error was 0.26 eV (30%) in HSE06-D3(BJ), 0.28 eV (33%) in rev-vdW-DF2, 0.48 eV (56%) in RPBE. Of 5 differences over 0.3 eV between those cases, r²SCAN+rVV10 had the right sign in 3, and was off by 0.45 eV (55%) on average. One reference was measured in supercritical CO₂, and one is our slope through two measured rates. No barrier of a metal precursor, or on a nitride, was checked. As a rough test of energies, one molecule's ligand exchanges in r²SCAN+rVV10 released this share of a whole cycle's measured heat, which includes the film's condensation: 72% for Al₂O₃. These checks, and any counts of repeated searches, are from calculations in our DFT code, another code. On our DFT code's structures for 81 cases, VASP's barriers and energies differed from that code's by a mean 0.016 eV in r²SCAN+rVV10 (1.4% of their mean size), by 0.009 eV or less in HSE06-D3(BJ) and RPBE (under 1%), and by 0.031 eV in rev-vdW-DF2 (3%). In the 38 quickest of 64 cases that were repeated whole, r²SCAN+rVV10's values differed by a median 0.013 eV (1%). But three of those searches ended with another path or site, and had values up to fourfold, or 1.5 eV, apart. RPBE has no dispersion term, so can put a state that dispersion binds, as it does a large adsorbed molecule, far too high. The methods' agreement is therefore also counted without it. A value “on a cluster” is a hybrid's on the slab, corrected to the named method on a cluster that is cut from it, and so isn't independent of that hybrid's."}, {"for": ["Zr"], "about": "Plane-wave PAW DFT on slabs in VASP 6.6.1, with no zero-point terms. A learned potential proposed the structures, r²SCAN+rVV10 converged them, and any other method is a single point on those. This sort of step missed our check against measurements. Against 4 measured apparent activation energies, of silanes with silica's OH and of water with Al–CH₃, with zero-point terms added, r²SCAN+rVV10 was off by 0.27 eV on average (31% of their mean size), and too low in 2. On the same structures the error was 0.26 eV (30%) in HSE06-D3(BJ), 0.28 eV (33%) in rev-vdW-DF2, 0.48 eV (56%) in RPBE. Of 5 differences over 0.3 eV between those cases, r²SCAN+rVV10 had the right sign in 3, and was off by 0.45 eV (55%) on average. One reference was measured in supercritical CO₂, and one is our slope through two measured rates. No barrier of a metal precursor, or on a nitride, was checked. As a rough test of energies, one molecule's ligand exchanges in r²SCAN+rVV10 released this share of a whole cycle's measured heat, which includes the film's condensation: 72% for Al₂O₃. These checks, and any counts of repeated searches, are from calculations in our DFT code, another code. On our DFT code's structures for 81 cases, VASP's barriers and energies differed from that code's by a mean 0.016 eV in r²SCAN+rVV10 (1.4% of their mean size), by 0.009 eV or less in HSE06-D3(BJ) and RPBE (under 1%), and by 0.031 eV in rev-vdW-DF2 (3%). In the 38 quickest of 64 cases that were repeated whole, r²SCAN+rVV10's values differed by a median 0.013 eV (1%). But three of those searches ended with another path or site, and had values up to fourfold, or 1.5 eV, apart. RPBE has no dispersion term, so can put a state that dispersion binds, as it does a large adsorbed molecule, far too high. The methods' agreement is therefore also counted without it."}], "members": [{"member": "Sn", "note": "Its own record lists a doubt. Its barrier is out of a deeper well, in which a bond has already changed.", "r²SCAN+rVV10": -0.43, "CCSD(T) on a cluster": -0.28, "HSE06-D3(BJ)": -0.43, "rev-vdW-DF2": -0.35, "RPBE": 0.21, "ωB97M-V on a cluster": -0.29}, {"member": "Zr", "note": "Its own record lists a doubt. It counts from a metastable form of the surface, which other members may not.", "r²SCAN+rVV10": -0.31, "HSE06-D3(BJ)": -0.24, "rev-vdW-DF2": -0.24, "RPBE": 0.34}], "agreement": {"margin": 0.03, "all methods but CCSD(T) on a cluster and RPBE and ωB97M-V on a cluster": {"on_each_member's_sign": {"agree": 2, "disagree": 0}, "on_each_pair's_order": {"agree": 1, "disagree": 0}}, "all methods": {"on_each_member's_sign": {"agree": 0, "disagree": 2}, "on_each_pair's_order": {"agree": 1, "disagree": 0}}, "HSE06-D3(BJ) against r²SCAN+rVV10": {"on_each_member's_sign": {"agree": 2, "disagree": 0}, "on_each_pair's_order": {"agree": 1, "disagree": 0}, "mean_difference": 0.035, "mean_absolute_difference_as_percent_of_the_mean_size": 9.5, "mean_absolute_difference_in_changes_between_members_as_percent_of_their_mean_size": 58.3}, "rev-vdW-DF2 against r²SCAN+rVV10": {"on_each_member's_sign": {"agree": 2, "disagree": 0}, "on_each_pair's_order": {"agree": 1, "disagree": 0}, "mean_difference": 0.075, "mean_absolute_difference_as_percent_of_the_mean_size": 20.3, "mean_absolute_difference_in_changes_between_members_as_percent_of_their_mean_size": 8.3}, "RPBE against r²SCAN+rVV10": {"on_each_member's_sign": {"agree": 0, "disagree": 2}, "on_each_pair's_order": {"agree": 1, "disagree": 0}, "mean_difference": 0.645, "mean_absolute_difference_as_percent_of_the_mean_size": 174.3, "mean_absolute_difference_in_changes_between_members_as_percent_of_their_mean_size": 8.3}}}, {"quantity": "the adsorption energy, in eV", "methods_and_checks": [{"for": ["Sn"], "about": "Plane-wave PAW DFT on slabs in VASP 6.6.1, with no zero-point terms. A learned potential proposed the structures, r²SCAN+rVV10 converged them, and any other method is a single point on those. This sort of step missed our check against measurements. Against 4 measured apparent activation energies, of silanes with silica's OH and of water with Al–CH₃, with zero-point terms added, r²SCAN+rVV10 was off by 0.27 eV on average (31% of their mean size), and too low in 2. On the same structures the error was 0.26 eV (30%) in HSE06-D3(BJ), 0.28 eV (33%) in rev-vdW-DF2, 0.48 eV (56%) in RPBE. Of 5 differences over 0.3 eV between those cases, r²SCAN+rVV10 had the right sign in 3, and was off by 0.45 eV (55%) on average. One reference was measured in supercritical CO₂, and one is our slope through two measured rates. No barrier of a metal precursor, or on a nitride, was checked. As a rough test of energies, one molecule's ligand exchanges in r²SCAN+rVV10 released this share of a whole cycle's measured heat, which includes the film's condensation: 72% for Al₂O₃. These checks, and any counts of repeated searches, are from calculations in our DFT code, another code. On our DFT code's structures for 81 cases, VASP's barriers and energies differed from that code's by a mean 0.016 eV in r²SCAN+rVV10 (1.4% of their mean size), by 0.009 eV or less in HSE06-D3(BJ) and RPBE (under 1%), and by 0.031 eV in rev-vdW-DF2 (3%). In the 38 quickest of 64 cases that were repeated whole, r²SCAN+rVV10's values differed by a median 0.013 eV (1%). But three of those searches ended with another path or site, and had values up to fourfold, or 1.5 eV, apart. RPBE has no dispersion term, so can put a state that dispersion binds, as it does a large adsorbed molecule, far too high. The methods' agreement is therefore also counted without it. A value “on a cluster” is a hybrid's on the slab, corrected to the named method on a cluster that is cut from it, and so isn't independent of that hybrid's."}, {"for": ["Zr"], "about": "Plane-wave PAW DFT on slabs in VASP 6.6.1, with no zero-point terms. A learned potential proposed the structures, r²SCAN+rVV10 converged them, and any other method is a single point on those. This sort of step missed our check against measurements. Against 4 measured apparent activation energies, of silanes with silica's OH and of water with Al–CH₃, with zero-point terms added, r²SCAN+rVV10 was off by 0.27 eV on average (31% of their mean size), and too low in 2. On the same structures the error was 0.26 eV (30%) in HSE06-D3(BJ), 0.28 eV (33%) in rev-vdW-DF2, 0.48 eV (56%) in RPBE. Of 5 differences over 0.3 eV between those cases, r²SCAN+rVV10 had the right sign in 3, and was off by 0.45 eV (55%) on average. One reference was measured in supercritical CO₂, and one is our slope through two measured rates. No barrier of a metal precursor, or on a nitride, was checked. As a rough test of energies, one molecule's ligand exchanges in r²SCAN+rVV10 released this share of a whole cycle's measured heat, which includes the film's condensation: 72% for Al₂O₃. These checks, and any counts of repeated searches, are from calculations in our DFT code, another code. On our DFT code's structures for 81 cases, VASP's barriers and energies differed from that code's by a mean 0.016 eV in r²SCAN+rVV10 (1.4% of their mean size), by 0.009 eV or less in HSE06-D3(BJ) and RPBE (under 1%), and by 0.031 eV in rev-vdW-DF2 (3%). In the 38 quickest of 64 cases that were repeated whole, r²SCAN+rVV10's values differed by a median 0.013 eV (1%). But three of those searches ended with another path or site, and had values up to fourfold, or 1.5 eV, apart. RPBE has no dispersion term, so can put a state that dispersion binds, as it does a large adsorbed molecule, far too high. The methods' agreement is therefore also counted without it."}], "members": [{"member": "Sn", "note": "Its own record lists a doubt. Its barrier is out of a deeper well, in which a bond has already changed.", "r²SCAN+rVV10": -0.55, "CCSD(T) on a cluster": -0.56, "HSE06-D3(BJ)": -0.57, "rev-vdW-DF2": -0.51, "RPBE": -0.09, "ωB97M-V on a cluster": -0.54}, {"member": "Zr", "note": "Its own record lists a doubt. It counts from a metastable form of the surface, which other members may not.", "r²SCAN+rVV10": -0.51, "HSE06-D3(BJ)": -0.52, "rev-vdW-DF2": -0.51, "RPBE": -0.06}], "agreement": {"margin": 0.03, "all methods but CCSD(T) on a cluster and RPBE and ωB97M-V on a cluster": {"on_each_member's_sign": {"agree": 2, "disagree": 0}, "on_each_pair's_order": {"agree": 0, "disagree": 0, "too_close_to_tell": 1}}, "all methods": {"on_each_member's_sign": {"agree": 2, "disagree": 0}, "on_each_pair's_order": {"agree": 0, "disagree": 0, "too_close_to_tell": 1}}, "HSE06-D3(BJ) against r²SCAN+rVV10": {"on_each_member's_sign": {"agree": 2, "disagree": 0}, "on_each_pair's_order": {"agree": 1, "disagree": 0}, "mean_difference": -0.015, "mean_absolute_difference_as_percent_of_the_mean_size": 2.8, "mean_absolute_difference_in_changes_between_members_as_percent_of_their_mean_size": 25.0}, "rev-vdW-DF2 against r²SCAN+rVV10": {"on_each_member's_sign": {"agree": 2, "disagree": 0}, "on_each_pair's_order": {"agree": 0, "disagree": 0, "too_close_to_tell": 1}, "mean_difference": 0.02, "mean_absolute_difference_as_percent_of_the_mean_size": 3.8, "mean_absolute_difference_in_changes_between_members_as_percent_of_their_mean_size": 100.0}, "RPBE against r²SCAN+rVV10": {"on_each_member's_sign": {"agree": 2, "disagree": 0}, "on_each_pair's_order": {"agree": 0, "disagree": 0, "too_close_to_tell": 1}, "mean_difference": 0.455, "mean_absolute_difference_as_percent_of_the_mean_size": 85.8, "mean_absolute_difference_in_changes_between_members_as_percent_of_their_mean_size": 25.0}}}, {"quantity": "the reaction energy, in eV", "methods_and_checks": [{"for": ["Sn"], "about": "Plane-wave PAW DFT on slabs in VASP 6.6.1, with no zero-point terms. A learned potential proposed the structures, r²SCAN+rVV10 converged them, and any other method is a single point on those. This sort of step missed our check against measurements. Against 4 measured apparent activation energies, of silanes with silica's OH and of water with Al–CH₃, with zero-point terms added, r²SCAN+rVV10 was off by 0.27 eV on average (31% of their mean size), and too low in 2. On the same structures the error was 0.26 eV (30%) in HSE06-D3(BJ), 0.28 eV (33%) in rev-vdW-DF2, 0.48 eV (56%) in RPBE. Of 5 differences over 0.3 eV between those cases, r²SCAN+rVV10 had the right sign in 3, and was off by 0.45 eV (55%) on average. One reference was measured in supercritical CO₂, and one is our slope through two measured rates. No barrier of a metal precursor, or on a nitride, was checked. As a rough test of energies, one molecule's ligand exchanges in r²SCAN+rVV10 released this share of a whole cycle's measured heat, which includes the film's condensation: 72% for Al₂O₃. These checks, and any counts of repeated searches, are from calculations in our DFT code, another code. On our DFT code's structures for 81 cases, VASP's barriers and energies differed from that code's by a mean 0.016 eV in r²SCAN+rVV10 (1.4% of their mean size), by 0.009 eV or less in HSE06-D3(BJ) and RPBE (under 1%), and by 0.031 eV in rev-vdW-DF2 (3%). In the 38 quickest of 64 cases that were repeated whole, r²SCAN+rVV10's values differed by a median 0.013 eV (1%). But three of those searches ended with another path or site, and had values up to fourfold, or 1.5 eV, apart. RPBE has no dispersion term, so can put a state that dispersion binds, as it does a large adsorbed molecule, far too high. The methods' agreement is therefore also counted without it. A value “on a cluster” is a hybrid's on the slab, corrected to the named method on a cluster that is cut from it, and so isn't independent of that hybrid's."}, {"for": ["Zr"], "about": "Plane-wave PAW DFT on slabs in VASP 6.6.1, with no zero-point terms. A learned potential proposed the structures, r²SCAN+rVV10 converged them, and any other method is a single point on those. This sort of step missed our check against measurements. Against 4 measured apparent activation energies, of silanes with silica's OH and of water with Al–CH₃, with zero-point terms added, r²SCAN+rVV10 was off by 0.27 eV on average (31% of their mean size), and too low in 2. On the same structures the error was 0.26 eV (30%) in HSE06-D3(BJ), 0.28 eV (33%) in rev-vdW-DF2, 0.48 eV (56%) in RPBE. Of 5 differences over 0.3 eV between those cases, r²SCAN+rVV10 had the right sign in 3, and was off by 0.45 eV (55%) on average. One reference was measured in supercritical CO₂, and one is our slope through two measured rates. No barrier of a metal precursor, or on a nitride, was checked. As a rough test of energies, one molecule's ligand exchanges in r²SCAN+rVV10 released this share of a whole cycle's measured heat, which includes the film's condensation: 72% for Al₂O₃. These checks, and any counts of repeated searches, are from calculations in our DFT code, another code. On our DFT code's structures for 81 cases, VASP's barriers and energies differed from that code's by a mean 0.016 eV in r²SCAN+rVV10 (1.4% of their mean size), by 0.009 eV or less in HSE06-D3(BJ) and RPBE (under 1%), and by 0.031 eV in rev-vdW-DF2 (3%). In the 38 quickest of 64 cases that were repeated whole, r²SCAN+rVV10's values differed by a median 0.013 eV (1%). But three of those searches ended with another path or site, and had values up to fourfold, or 1.5 eV, apart. RPBE has no dispersion term, so can put a state that dispersion binds, as it does a large adsorbed molecule, far too high. The methods' agreement is therefore also counted without it."}], "members": [{"member": "Sn", "note": "Its own record lists a doubt. Its barrier is out of a deeper well, in which a bond has already changed.", "r²SCAN+rVV10": -0.66, "CCSD(T) on a cluster": -0.6, "HSE06-D3(BJ)": -0.72, "rev-vdW-DF2": -0.65, "RPBE": -0.94, "ωB97M-V on a cluster": -0.65}, {"member": "Zr", "note": "Its own record lists a doubt. It counts from a metastable form of the surface, which other members may not.", "r²SCAN+rVV10": -0.51, "HSE06-D3(BJ)": -0.57, "rev-vdW-DF2": -0.46, "RPBE": -0.81}], "agreement": {"margin": 0.03, "all methods but CCSD(T) on a cluster and RPBE and ωB97M-V on a cluster": {"on_each_member's_sign": {"agree": 2, "disagree": 0}, "on_each_pair's_order": {"agree": 1, "disagree": 0}}, "all methods": {"on_each_member's_sign": {"agree": 2, "disagree": 0}, "on_each_pair's_order": {"agree": 1, "disagree": 0}}, "HSE06-D3(BJ) against r²SCAN+rVV10": {"on_each_member's_sign": {"agree": 2, "disagree": 0}, "on_each_pair's_order": {"agree": 1, "disagree": 0}, "mean_difference": -0.06, "mean_absolute_difference_as_percent_of_the_mean_size": 10.3, "mean_absolute_difference_in_changes_between_members_as_percent_of_their_mean_size": 0.0}, "rev-vdW-DF2 against r²SCAN+rVV10": {"on_each_member's_sign": {"agree": 2, "disagree": 0}, "on_each_pair's_order": {"agree": 1, "disagree": 0}, "mean_difference": 0.03, "mean_absolute_difference_as_percent_of_the_mean_size": 5.1, "mean_absolute_difference_in_changes_between_members_as_percent_of_their_mean_size": 26.7}, "RPBE against r²SCAN+rVV10": {"on_each_member's_sign": {"agree": 2, "disagree": 0}, "on_each_pair's_order": {"agree": 1, "disagree": 0}, "mean_difference": -0.29, "mean_absolute_difference_as_percent_of_the_mean_size": 49.6, "mean_absolute_difference_in_changes_between_members_as_percent_of_their_mean_size": 13.3}}}]}